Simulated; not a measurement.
{"formula": "Y3RhIr2Zn2In", "space_group": "Amm2", "property": "orbital make-up of the electronic states", "method": {"name": "r²SCAN, with Löwdin's projections of the states", "program": "our DFT code", "known_error": "In our tests on 61 crystals, our DFT code and VASP agreed within 0.05 eV on a centre and 1 point on a share nine times in ten, but another choice of orbitals often changes a share by 10 to 60% of itself, and typically moves a centre by 0.1 eV, or by 0.3 for an early metal's d and 0.7 for a metal's p."}, "notes": ["Our DFT code projects the states on free atoms' orbitals, made orthogonal by Löwdin's method, and our own script averages over energy, so counts and shares are approximate.", "A shell's centre is the mean energy of the middle 80% of its filled states, over all its element's atoms, and its marks are the means around their 10% and 90% points. Its count includes its share of the bonds, so a formally empty shell has one too.", "In our tests against measurement (in arXiv:1505.05245 and arXiv:2007.11150), r²SCAN put the d states of Zn and Cd 1.6 to 3.2 eV too high.", "Energies are from the Fermi level, and states are counted down to −12 eV, or −17 for Y 4d, Zn 3d, In 5s and In 5p. A shell may have gaps between its marks, so its centre is a mean and needn't be a level. Weight in a distant band can pull a mark far out, and the centre too.", "Densities of states are of both spins, and are converged to about 5%, except beside narrow peaks and in dips. Those at the Fermi level are averaged over about 0.1 eV, so beside a steep edge they take in its tail.", "The rest of the states lies in shells that aren't named, such as most elements' outer s, or in no orbital, as between the atoms. Most metals' empty p shells aren't projected on, so their neighbours' counts and shares take in part of that weight.", "The d shell of Y is wide enough to take in part of the neighbours' states, so its weight in the filled states and at the Fermi level can be too high.", "These states are calculated without spin–orbit coupling, which would split In 5p and Ir 5d."], "structure": {"cell": {"a": 3.886, "b": 12.571, "c": 7.236}, "sites": [["Y", "2a", 0, 0, 0], ["Y", "4d", 0, 0.2084, 0.3983], ["Rh", "2a", 0, 0, 0.6135], ["Ir", "4e", 0.5, 0.1682, 0.1002], ["Zn", "4e", 0.5, 0.1272, 0.7276], ["In", "2b", 0.5, 0, 0.3573]], "relaxed_in": "r²SCAN", "starting_structure": "a calculated one from the Open Quantum Materials Database"}, "values": {"filled_shells": {"Y 4d": {"electrons_per_atom": 2.1, "centre_eV": -2.71, "lower_mark_eV": -5.4, "upper_mark_eV": -0.5}, "Rh 4d": {"electrons_per_atom": 8.7, "centre_eV": -2.28, "lower_mark_eV": -3.9, "upper_mark_eV": -1.3}, "Ir 5d": {"electrons_per_atom": 8.3, "centre_eV": -2.44, "lower_mark_eV": -3.6, "upper_mark_eV": -1.4}, "Zn 3d": {"electrons_per_atom": 10.0, "centre_eV": -7.18, "lower_mark_eV": -7.3, "upper_mark_eV": -7.0}, "In 5s": {"electrons_per_atom": 1.2, "centre_eV": -6.25, "lower_mark_eV": -7.9, "upper_mark_eV": -1.8}, "In 5p": {"electrons_per_atom": 2.2, "centre_eV": -3.14, "lower_mark_eV": -5.7, "upper_mark_eV": -0.6}}, "states_at_the_fermi_level_per_eV_per_atom": 0.59, "mean_states_per_eV_per_atom_in_ranges_from_the_fermi_level": {"−1.5 to 0 eV": 0.49, "−0.3 to 0 eV": 0.51, "0 to 0.3 eV": 0.63, "0 to 1.5 eV": 0.6}, "shares_at_the_fermi_level_percent": {"Y 4d": 38, "Ir 5d": 15, "In 5p": 11, "Rh 4d": 7, "In 5s": 2, "the rest": 26}, "states_at_the_fermi_level_per_eV_per_atom_of_its_element": {"Y 4d": 0.68, "Rh 4d": 0.39, "Ir 5d": 0.4, "Zn 3d": 0.012, "In 5s": 0.083, "In 5p": 0.59}}, "ground_state": {"method": "r²SCAN", "program": "our DFT code", "energy_above_hull_meV_per_atom": 25, "magnetic_order": "none"}, "notes_on_the_results": {"notes": ["Within 1.5 eV of the Fermi level the density of states, per eV and atom and averaged over about 0.1 eV, is highest (0.88) at −1.20 eV. Within 1.5 eV of the Fermi level it is lowest (0.30) at −0.55 eV."]}, "run_times": {"this_property": ["Our DFT code, r²SCAN single point with density of states (9 atoms, 324 k-points, 2,057-point k-mesh for the density of states): 61 s on 16 vCPUs (Intel Xeon)."]}}